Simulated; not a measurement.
{"formula": "Y6In2Ga", "space_group": "P-62m", "property": "magnetic moments under pressure", "method": {"name": "r²SCAN, from cells of slightly less and more volume with the shape and atoms relaxed, at 0 K", "program": "dft", "known_error": "In our tests of r²SCAN on three strongly magnetic metals, the net moment's fall with pressure was within 12% of the measured one in two of them, but three times too small in YFe₂, and in 29 crystals whose d ln m/d ln V was 1 or more, another meta-GGA found no magnetic order in half, and typically differed by a factor of two in the rest."}, "notes": ["The remaining notes are on the crystal's structure and ground state.", "r²SCAN can give a metal moments that are too large, or that the real one lacks, and can choose the wrong order."], "values": {"log_moment_slope_with_log_volume": 0.03, "hydrostatic_bulk_modulus_GPa": 55.7}, "structure": {"cell": {"a": 8.49, "c": 4.136}, "sites": [["Y", "3f", 0.2482, 0, 0], ["Y", "3g", 0.5985, 0, 0.5], ["In", "2c", "1/3", "2/3", 0], ["Ga", "1b", 0, 0, 0.5]], "relaxed_in": "r²SCAN", "starting_structure": "a calculated one from the Alexandria database"}, "ground_state": {"method": "r²SCAN", "program": "dft", "energy_above_hull_meV_per_atom": 0, "magnetic_order": "ferromagnetic"}, "notes_on_the_results": {"notes": ["With 2% less and more volume (steps of 0.02 in ln V), and the shape and atoms relaxed, in the same magnetic order, the pressure changes by +1.16 and −1.07 GPa, which is a bulk modulus of 55.7 GPa. Each 1% of volume changes a by 0.28% and c by 0.43%.", "The integral of the spin density's size, which is 0.55 μB per atom, changes by −0.06% when squeezed and by +0.07% when stretched, so d ln m/d ln V is 0.03. The net moment changes by +0.028 and −0.025 μB per formula unit."]}, "run_times": {"this_property": ["r²SCAN relaxation in a fixed cell, 7 runs (9 atoms, 432 k-points, spin-polarised): from 18 s to 71 s (both of those: 2 steps) on 16 vCPUs, summing to 4.1 min."]}}